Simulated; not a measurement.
{"step": "HCOOH* → HCO* + OH*", "covered_by": "acac*, 3 in the cell, or 1.9 a nm²", "abbreviations": {"acac": "acetylacetonate, C5H7O2"}, "face": "Ir(111)", "about": "Part of a network of reactions for the thermal atomic layer deposition of Ir on itself. The slab was cut from the crystal at rev-vdW-DF2's lattice (a = 3.859 Å), and is 11.1 Å thick, with its lowest 67% of atoms held. In rev-vdW-DF2's tests of this slab with Cl, CO and an adatom, a finer k-mesh than the energies' moved an energy of adsorption by up to 0.02 eV (1.0%), a wider cell (where the site was the same) by 0.05 eV (2.3%), and more held layers by 0.06 eV (2.9%), where the percentages are of those energies' mean size.", "method": "Plane-wave PAW DFT in our DFT code. rev-vdW-DF2 made the structures and vibrations, from starts that learned potentials proposed, and r²SCAN+rVV10, optB88-vdW and RPBE are single points on those structures. optB88-vdW is close kin to rev-vdW-DF2, so their agreement shows little. RPBE has no dispersion, so it binds large fragments too weakly, to the slab and to each other. A star marks what is adsorbed. Energies are electronic, with no zero-point energy unless they say so. PET-MAD ran with D3 dispersion. The slab is Ir150, with its lowest 100 atoms held, in a cell of 1.61 nm² by 30 Å, with a dipole correction. Its k-mesh is 2×2 shifted for structures and 3×3 shifted for energies, which are extrapolated from a Gaussian smearing of 0.2 eV. Each energy had a search for lower electronic states. rev-vdW-DF2's also tested for a magnet, and the other methods have spin only where it found one. In a bond or a structure the slab's atoms are marked (s) and the layer's (l), and z is from the slab's highest atom under the layer alone. Atoms count as bonded within 1.22 times the sum of their covalent radii plus 0.1 Å, and hollows of different stacking aren't told apart. Wavenumbers are with the slab held still, so by the reduced mass the stretch of a bond to one of its atoms is too low, by up to about half where that atom is much the lighter. The layer is held still too, so the stretch of a heavy atom's bond to one of its light atoms can be several times too low. The layer's copies are spectators, and whatever the equation names is added to them. Every structure has that same count, which stay whole on the slab but are arranged anew, and its energy is taken against the layer alone, as its own search arranged it, which needn't be the lowest way. What is added can squeeze the spectators into the rest of a small cell, which can cost more than on a wide face at this coverage. Only a metal atom that is added, bare or in a complex, may bond to spectators, and not if one of its ligands is their like. Any other bond to one counts as another species, and so as another step. Whether such a layer would form, or last at a process's temperature, isn't tested here. Each reactant and product is at its lowest found, in a cell of its own with the whole layer.", "the_layer_alone_in_rev-vdW-DF2": {"copies_by_their_bonds": {"C to 1 Ir (×2); O to 1 Ir (×2)": 3}}, "search": "The learned potential PET-MAD began 18 scans and 40 guesses with the bonds half made, tried tops in 64 further arrangements of the spectators, and refined the lowest. DFT tried 3 of its lowest paths, and a lower one may exist. Moves between sites, of the spectators too, are taken to be faster than the step.", "known_errors": ["Against 15 barriers of small molecules on Ru, Rh, Ir and NiAl, derived from measurements (three are those of functionals that match molecular beams, one of them RPBE), the mean absolute error was 0.41 eV (46% of the mean size) in rev-vdW-DF2, 0.50 (55%) in r²SCAN+rVV10, 0.35 (39%) in optB88-vdW and 0.16 (18%) in RPBE. On average rev-vdW-DF2 put the 7 from the gas 0.56 eV (77%) too low, the 5 splittings on the surface 0.29 eV (31%) too low and the 3 recombinations 0.28 eV (22%) too high. In rev-vdW-DF2, 29 differences between them of over 0.2 eV (0.87 on average) were 58% off, and 86% had the right sign. So rev-vdW-DF2 missed our pass mark (0.2 eV and 25%, with differences under 50% off and 85% right in sign). RPBE met it. Trends between faces are barely tested. No measured case had a halogen, a precursor or a large ligand, or was on Mo or a silicide.", "That check is of clean faces. Among spectators only two values were checked, water's binding among O on Ru and CO's barrier to burning among O on Rh (with 0.44 of a layer, against the measured 0.5), and the mean absolute error was 0.18 eV (20% of the mean size) in rev-vdW-DF2, 0.33 (37%) in r²SCAN+rVV10, 0.18 (21%) in optB88-vdW and 0.27 (30%) in RPBE. These are too few for a pass.", "A lower arrangement may exist. A fragment that is no step's reactant has seldom had such a start.", "Of 161 random states and tops on covered faces, a search twice as long from another seed found one lower by over 0.1 eV for 29 (18%), by 1.12 eV at most, and only a higher one for 25. It found one for 1 of the 2 that had none.", "In 14 random cases with no spin in the narrower cells, VASP's r²SCAN+rVV10 gave the saddles' heights over their two ends within 0.008 eV of this program's on average (1.0% of their mean size), and 0.04 eV at worst."], "outcome": "The top is a saddle that was converged on DFT's forces, with a negative curvature along its mode. DFT relaxations from its two sides gave the structures before and after it. Those could stop at 0.05 eV/Å, so either may be a shelf and no true minimum.", "top_above_the_reactants_eV": {"covered": {"rev-vdW-DF2": 0.29, "r²SCAN+rVV10": 0.24, "optB88-vdW": 0.3, "RPBE": 0.54, "range": "0.30 eV, 88% of their mean size (0.06 eV without RPBE)"}, "clean": {"rev-vdW-DF2": 0.39, "r²SCAN+rVV10": 0.32, "optB88-vdW": 0.39, "RPBE": 0.68}}, "top_above_the_free_molecule_eV": {"covered": {"rev-vdW-DF2": -0.46, "r²SCAN+rVV10": -0.73, "optB88-vdW": -0.53, "RPBE": 0.6, "range": "1.33 eV, 229% of their mean size (0.27 eV without RPBE)", "signs": "differ, but only by RPBE's"}, "clean": {"rev-vdW-DF2": -0.35, "r²SCAN+rVV10": -0.65, "optB88-vdW": -0.37, "RPBE": 0.62}}, "top_above_the_products_eV": {"covered": {"rev-vdW-DF2": 0.36, "r²SCAN+rVV10": 0.39, "optB88-vdW": 0.36, "RPBE": 0.38, "range": "0.03 eV, 8% of their mean size (0.03 eV without RPBE)"}, "clean": {"rev-vdW-DF2": 0.27, "r²SCAN+rVV10": 0.32, "optB88-vdW": 0.27, "RPBE": 0.3}}, "reaction_energy_eV": {"covered": {"rev-vdW-DF2": -0.07, "r²SCAN+rVV10": -0.15, "optB88-vdW": -0.07, "RPBE": 0.16, "range": "0.31 eV, 276% of their mean size (0.08 eV without RPBE)", "signs": "differ, but only by RPBE's"}, "clean": {"rev-vdW-DF2": 0.11, "r²SCAN+rVV10": 0.0, "optB88-vdW": 0.12, "RPBE": 0.38}}, "rise_of_the_top_from_the_clean_face_eV": {"rev-vdW-DF2": -0.1, "r²SCAN+rVV10": -0.08, "optB88-vdW": -0.16, "RPBE": -0.03, "range": "0.13 eV, of values near zero (0.08 eV without RPBE)", "signs": "too near zero to tell"}, "rates": {"about": "By transition-state theory, at kT/h over the highest in free energy of the top and the two sides, with no tunnelling, diffusion or count of equivalent paths. Where two fragments meet, a constant is per site, and is to be multiplied by both coverages. The adsorbate's atoms vibrate harmonically on a rigid slab, with imaginary modes and those under 50 cm⁻¹ raised to that, which understates the entropy of what is loosely bound. They leave out the layer's own vibrations and the entropy of its arrangements.", "°C": [200, 300, 400], "forward": {"rev-vdW-DF2_zero_point_change_to_the_top_eV": -0.03, "rev-vdW-DF2_prefactor_over_the_top_at_300_°C_per_s": "3.1e+11", "log10_rate_constant_per_s": {"rev-vdW-DF2": [8.7, 9.2, 9.6], "r²SCAN+rVV10": [9.3, 9.7, 10.0], "optB88-vdW": [8.6, 9.1, 9.5], "RPBE": [6.1, 7.0, 7.7], "range": [3.2, 2.7, 2.3], "range_without_RPBE": [0.7, 0.6, 0.5]}}, "backward": {"rev-vdW-DF2_zero_point_change_to_the_top_eV": 0.02, "rev-vdW-DF2_prefactor_over_the_top_at_300_°C_per_s": "1.2e+12", "log10_rate_constant_per_s": {"rev-vdW-DF2": [8.0, 8.7, 9.2], "r²SCAN+rVV10": [7.8, 8.5, 9.0], "optB88-vdW": [8.0, 8.7, 9.2], "RPBE": [7.8, 8.5, 9.0], "range": [0.2, 0.2, 0.2], "range_without_RPBE": [0.2, 0.2, 0.2]}}, "from_the_gas": {"about": "Of an ideal gas that is trapped at every collision, and then either leaves or takes this step, on 15 sites a nm². It assumes a free way to where the path begins, which may be a ready hole in the layer, so the real chance may be orders of magnitude lower.", "collisions_per_site_and_s_at_10_Pa": [12000.0, 11000.0, 10000.0], "log10_chance_per_collision_if_the_way_in_is_free": {"rev-vdW-DF2": [-0.5, -1.1, -1.6], "r²SCAN+rVV10": [0.0, 0.0, -0.1], "optB88-vdW": [-0.1, -0.6, -1.1], "RPBE": [-11.5, -10.3, -9.5], "range": [11.5, 10.3, 9.4], "range_without_RPBE": [0.5, 1.1, 1.5]}}}, "in_rev-vdW-DF2": {"apart": {"HCOOH*": "O to 1 Ir", "HCO*": "C to 1 Ir; O to 1 Ir", "OH*": "O to 1 Ir"}, "along_the_path": {"before": {"eV_against_the_top_on_the_structures_mesh": -0.11, "parting_C2–O4_Å": 1.54, "bonded": "O to 1 Ir (×2); C to 1 Ir"}, "top": {"eV_against_the_top_on_the_structures_mesh": 0.0, "parting_C2–O4_Å": 1.95, "bonded": "O to 1 Ir (×2); C to 1 Ir"}, "after": {"eV_against_the_top_on_the_structures_mesh": -0.13, "parting_C2–O4_Å": 2.61, "bonded": "O to 1 Ir (×2); C to 1 Ir"}}, "at_the_top": {"bonds_to_the_slab_Å": {"O1–Ir(s)": [2.14], "C2–Ir(s)": [2.04], "O4–Ir(s)": [2.07]}, "own_bonds_Å": {"O1–C2": 1.29, "C2–H3": 1.1, "O4–H5": 0.98}, "bader_charge_e": -0.6, "bader_charges_e": {"O1": -1.05, "C2": 0.75, "H3": 0.08, "O4": -0.93, "H5": 0.56}, "work_function_eV": {"the_layer_alone": 4.07, "with_it": 4.05}, "wavenumbers_cm-1": "247i 157 195 247 376 416 436 594 709 923 933 1172 1262 2940 3515", "to_the_nearest_spectators_Å": ["H5–O(l) 2.23", "H5–O(l) 2.54", "O1–H(l) 3.51"], "structure_Å": "O1 0.00 0.00 1.98; C2 0.31 -1.25 1.90; H3 0.65 -1.75 2.82; O4 -1.46 -2.05 1.96; H5 -2.02 -1.32 2.33; Ir(s) -0.35 0.49 -0.07; Ir(s) 0.94 -1.89 0.07; Ir(s) -1.76 -1.98 -0.08; O(l) -3.29 0.48 2.04; O(l) -4.40 -2.16 2.03; H(l) 1.83 2.46 3.70"}}, "notes": ["Some of the clean face's values are from a cell of another width."], "doubts": ["The barrier to getting through the layer from the gas has no estimate here, and may be what limits this step."], "run_times": ["a search for a fragment's layers with the learned potential PET-MAD (276 atoms): 7,503 s on 16 vCPUs (AMD EPYC).", "anneals by molecular dynamics, and relaxations with a learned potential, and not DFT (192 atoms): 112 s on one shared H100.", "relaxations with a learned potential, and not DFT (192 atoms): 3 s on one shared H100.", "rev-vdW-DF2 relaxation of a slab in our DFT code, 4 runs (192 atoms): 478 to 902 s each on 16 vCPUs (AMD EPYC).", "a run of our DFT code that needed more memory, 3 runs (192 to 197 atoms): 279 to 340 s each on 16 vCPUs (AMD EPYC).", "rev-vdW-DF2 single point on a slab in our DFT code, with a search for lower electronic states, 3 runs (192 to 197 atoms): 755 to 865 s each on 32 vCPUs (AMD EPYC).", "a search for a fragment's poses with the learned potential PET-MAD (155 atoms): 1,364 s on 16 vCPUs (AMD EPYC).", "a search for a step's saddles with the learned potential PET-MAD, 2 runs (155 to 197 atoms): 1,140 to 2,532 s each on 16 vCPUs (AMD EPYC).", "a search for a fragment's poses among spectators with the learned potential PET-MAD (197 atoms): 1,527 s on 16 vCPUs (AMD EPYC).", "rev-vdW-DF2 search for a saddle and its ends in our DFT code, with the learned potential PET-MAD choosing the steps (197 atoms): 4,545 s on 16 vCPUs (Intel Xeon).", "r²SCAN+rVV10 single point on a slab in our DFT code, with a search for lower electronic states, 2 runs (192 to 197 atoms): 957 to 2,775 s each on 16 vCPUs (AMD EPYC, Intel Xeon).", "optB88-vdW single point on a slab in our DFT code, with a search for lower electronic states, 2 runs (192 to 197 atoms): 366 to 507 s each on 16 vCPUs (AMD EPYC, Intel Xeon).", "RPBE single point on a slab in our DFT code, with a search for lower electronic states, 2 runs (192 to 197 atoms): 228 to 283 s each on 16 vCPUs (AMD EPYC).", "rev-vdW-DF2 single point on a slab in our DFT code, with a search for lower electronic states (192 atoms): 160 s on 16 vCPUs (AMD EPYC).", "rev-vdW-DF2 force constants of an adsorbate by finite differences in our DFT code (197 atoms): 2,092 s on 16 vCPUs (AMD EPYC)."]}